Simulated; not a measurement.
{"subject": "A step of wet etching: the Si–O bond of Si(C(CH₃)₃)(CH₃)₂–OSiH₃, attacked in water by water, helped by H₃PO₄, with 3 further water molecules", "context": "The cluster is a free molecule that stands for one site of a silylated oxide or low-k film, with no lattice to hold it. The etchant is met in hot phosphoric acid. Clusters and etchants are crossed systematically, so this needn't be a workable etch, and one step's rate isn't a film's etch rate.", "cluster_smiles": "CC(C)(C)[Si:1](C)(C)[O:2][SiH3]", "etchant_smiles": "[OH2:3].OP(O)(O)=O", "numbered_atoms": "1 is the centre, 2 leaves it, and 3 or an atom like it attacks. Protons on N, O, S and halogens are free to move, so the names are of the starting forms.", "total_charge": 0, "method": {"search": "A learned potential (OrbMol-v2), with a correction for the solvent that we fitted to DFT, searched at random for the complexes, intermediates and saddles, with protons passing directly or by way of the other molecules. It kept only paths on which the named etchant breaks the named bond, though a water may bind the centre too, and which leave the cluster's other bonds whole. So an attack by another of the molecules, on another bond or on a capping group may be faster. Most of that search ran on a quicker network that we taught to copy the potential, which then refined the lowest. All structures are closed shells, so no path by way of radicals, or of the solid's own electrons and holes, was searched.", "structures_and_vibrations": "B3LYP-D4 in PySCF, in a C-PCM continuum of water with SMD's radii (but at least 2 Å for metals), then converged the lowest candidates, followed each saddle downhill to both its ends by relaxations in short steps, and gave the vibrations, by differences of its forces. Its basis is def2-SVP on H to F, and def2-TZVP on heavier atoms without the main groups' f functions, with diffuse functions on N, chalcogens and halogens. Every structure, vibration and energy here is from DFT or beyond. ", "energies": "Final energies are single points by PySCF, in the def2-TZVPD basis with density fitting, in SMD's continuum of water at 25 °C, with SMD18's radii for Br and I and at least 2 Å for each metal. Elements past Kr have def2's scalar-relativistic core potentials, and there is no other relativity, no spin–orbit coupling and no counterpoise correction. The second continuum is C-PCM, with 1.2 times the van der Waals radii (1.32 Å for H, and at least 2.4 Å for metals) and no surface tensions. The values in a vacuum are on the same structures. There most ions with two or more negative charges don't bind their last electrons, which only the basis holds in. CCSD(T) is a composite estimate of its basis limit in a vacuum, with ωB97M-V's solvation energy added: Hartree–Fock in quadruple zeta, MP2's correlation extrapolated from triple and quadruple zeta (both by PySCF), and Psi4's DLPNO-CCSD(T) less its local MP2 in triple zeta, with its normal cut-offs, but for a tight one on pairs and looser ones on triples. The bases are jun-cc-pV(n+d)Z for H, B to F and Al to Cl, cc-pwCVnZ for the d block, and aug-cc-pwCVnZ less its highest diffuse shell for the heavier p block, with core potentials from Cu on. The d block's outer cores and the heavier p block's d shells are correlated, and other cores are frozen. On 14 small reactions of ours, the local approximation was 0.014 eV (0.6% of their mean size) from canonical CCSD(T) on average, and at most 0.04 eV (3%), and bound every complex a little too weakly.", "charges_and_bond_orders": "Charges, Wiberg's bond orders (both in intrinsic atomic orbitals) and frontier levels are ωB97M-V's in SMD. Atoms are numbered by their lines in that point's own structure, and angles are in degrees.", "free_energies": "A free energy adds to each method's energy the zero-point and thermal terms of a rigid rotor and harmonic oscillator, with Grimme's free-rotor entropy for soft modes, at 1 mol/L. Each state is the lowest arrangement that was found for it, with no symmetry number or entropy of conformers, so values are for one bond. Changes of conformer and of hydrogen bonds, the moves of protons away from an intermediate's centre or within the reactants' and products' complexes, and a metal's uptake of water are all taken to be fast.", "barriers_and_rates": "The barrier is the largest rise in free energy along the path, from the separate reactants, their complex, or any intermediate that is reached before that rise's top. B3LYP-D4, with estimated thermal terms, judges which minima off the path are so reached. But where such a minimum seemed deep enough to raise the barrier, and its way in lay within about 30 kJ/mol of that top, ωB97M-V at 25 °C settles it for all methods. Every method's barrier is along the path that is lowest by ωB97M-V, which needn't be its own lowest. Rates are Eyring's, with no tunnelling or recrossing. The continuum is that of pure water at 25 °C at every temperature, which is a rough stand-in for a hot or concentrated bath, and its own entropy is counted in the energy. Bringing molecules together costs a gas's entropy here, so a barrier from the separate reactants probably grows too fast with temperature, by roughly 15 kJ/mol in 100 K, and these rates give no reliable activation energy."}, "known_errors": "These calculations missed their check against measurements, in every method. On 31 measured rates of molecules in water, ωB97M-V's barriers are 13 kJ/mol (17%) off on average, which is over a hundredfold in rate. It orders 49 of 53 clearly different pairs of molecules' rates rightly, but its differences are about as far off as the measured ones are large. Against 19 etch rates of Si, Ge and their compounds, each taken as one site's barrier, it's 27 kJ/mol (30%) off, and orders only 16 of 21 clear pairs rightly, so it doesn't predict selectivities. Its 22 activation energies are 30 kJ/mol (51%) too low on average. No molecule tested an oxidation, fluoride's attack on Si, or any bond of Si or Ge but Si–O, and nothing tested HfO₂, ZrO₂, a low-k film or any III–V compound but AlN. For Si–O bonds, ωB97M-V's barriers are 13 kJ/mol (19%) too high on average for four methylsiloxanes with H₃O⁺ and OH⁻, but 30 (30%) too low against six etch rates of silica. Water's own path also runs in such a bath, so a barrier above water's doesn't mean that this etchant slows the step. In our own tests, three new searches in place of the one, with an earlier and less thorough way of following them up, moved 102 barriers by 4 kJ/mol (6%) on average, 13 of them by over 10, and by at most 26. Converging and vibrating the structures again in a triple-zeta basis on every atom moved 21 smaller cases' barriers by 1.2 kJ/mol (1.4%) on average, and by at most 4. The forces leave out the grid's response. Adding it, on a finer grid, moved 34 structures' free energies by 0.3 kJ/mol on average (0.4% of a typical barrier), and by at most 3.", "separate_reactants": {"about": "The zero of every level is the cluster alone at 1 mol/L, and the etchant together with its waters at 1 mol/L, each in the continuum.", "cluster": {"centre": "Si5", "centre's_charge": 1.55, "centre's_neighbours": [{"atoms": "Si5–O8", "group": "O(Si), which leaves", "length_ang": 1.67, "bond_order": 0.71, "charge": -1.0, "hydrogen_bonds_accepted": 0}, {"atoms": "Si5–C2", "group": "C(C)(C)(C)", "length_ang": 1.896, "bond_order": 0.76, "charge": -0.34, "angle_from_the_leaving_atom": 108}, {"atoms": "Si5–C6", "group": "CH₃", "length_ang": 1.864, "bond_order": 0.84, "charge": -0.9, "angle_from_the_leaving_atom": 106}, {"atoms": "Si5–C7", "group": "CH₃", "length_ang": 1.866, "bond_order": 0.83, "charge": -0.91, "angle_from_the_leaving_atom": 108}], "highest_filled_eV": -9.351, "lowest_empty_eV": 0.947}, "etchant_with_its_waters": {"molecules": "H₃PO₄ + 4 H₂O", "highest_filled_eV": -11.133}}, "mechanism": "direct: no adduct of the new group was found to lie on the path", "lowest_path_found": [{"point": "the reactants' complex", "molecules": "Si₂C₆H₁₈O + H₃PO₄ + 4 H₂O", "free_energy_at_25_C_kJ_per_mol": {"ωB97M-V": 23.9, "PBE0-D3(BJ)": 19.3, "r²SCAN-D4": 21.6, "LC-ωPBE-D3(BJ)": 21.1, "ωB97M-V in C-PCM": 35.6}, "energy_without_thermal_terms_by_ωB97M-V_kJ_per_mol": -40.9, "centre": "Si5", "centre's_charge": 1.52, "centre's_neighbours": [{"atoms": "Si5–O8", "group": "O(Si), which leaves", "length_ang": 1.69, "bond_order": 0.68, "charge": -0.98, "hydrogen_bonds_accepted": 1}, {"atoms": "Si5–C2", "group": "C(C)(C)(C)", "length_ang": 1.892, "bond_order": 0.77, "charge": -0.33, "angle_from_the_leaving_atom": 107}, {"atoms": "Si5–C6", "group": "CH₃", "length_ang": 1.865, "bond_order": 0.85, "charge": -0.9, "angle_from_the_leaving_atom": 108}, {"atoms": "Si5–C7", "group": "CH₃", "length_ang": 1.862, "bond_order": 0.85, "charge": -0.89, "angle_from_the_leaving_atom": 107}]}, {"point": "saddle 1", "what": "Between the two ends of its descents, Si5–O17 forms, Si5–O8 breaks, H41 moves from O14 to O8 and H45 moves from O17 to O10.", "unstable_mode_per_cm": "84i", "that_mode_mostly_changes": ["Si5–O8"], "free_energy_at_25_C_kJ_per_mol": {"ωB97M-V": 119.2, "PBE0-D3(BJ)": 126.7, "r²SCAN-D4": 124.0, "LC-ωPBE-D3(BJ)": 124.6, "ωB97M-V in C-PCM": 131.2}, "energy_without_thermal_terms_by_ωB97M-V_kJ_per_mol": 52.4, "centre": "Si5", "centre's_charge": 1.46, "centre's_neighbours": [{"atoms": "Si5–O8", "group": "OH(Si), which leaves", "length_ang": 2.327, "bond_order": 0.2, "charge": -0.87, "hydrogen_bonds_accepted": 0}, {"atoms": "Si5–C2", "group": "C(C)(C)(C)", "length_ang": 1.924, "bond_order": 0.81, "charge": -0.31, "angle_from_the_leaving_atom": 93}, {"atoms": "Si5–C6", "group": "CH₃", "length_ang": 1.866, "bond_order": 0.88, "charge": -0.88, "angle_from_the_leaving_atom": 85}, {"atoms": "Si5–C7", "group": "CH₃", "length_ang": 1.868, "bond_order": 0.88, "charge": -0.86, "angle_from_the_leaving_atom": 83}, {"atoms": "Si5–O17", "group": "OH₂", "length_ang": 1.905, "bond_order": 0.43, "charge": -0.69, "hydrogen_bonds_accepted": 0, "angle_from_the_leaving_atom": 171}], "other_changing_bonds": [{"atoms": "O10–H45", "length_ang": 1.536, "bond_order": 0.19}, {"atoms": "O14–H41", "length_ang": 1.564, "bond_order": 0.16}, {"atoms": "O17–H45", "length_ang": 1.03, "bond_order": 0.64}], "other_imaginary_modes_counted_as_real_per_cm": ["36i", "29i"]}, {"point": "the products' complex", "molecules": "SiC₆H₁₆O + H₃PO₄ + SiH₄O + 3 H₂O", "free_energy_at_25_C_kJ_per_mol": {"ωB97M-V": 35.9, "PBE0-D3(BJ)": 28.1, "r²SCAN-D4": 26.6, "LC-ωPBE-D3(BJ)": 35.9, "ωB97M-V in C-PCM": 41.4}, "energy_without_thermal_terms_by_ωB97M-V_kJ_per_mol": -23.0, "centre": "Si5", "centre's_charge": 1.55, "centre's_neighbours": [{"atoms": "Si5–O8", "group": "OH(Si), which leaves", "length_ang": 7.419, "bond_order": 0, "charge": -0.91, "hydrogen_bonds_accepted": 1}, {"atoms": "Si5–C2", "group": "C(C)(C)(C)", "length_ang": 1.897, "bond_order": 0.77, "charge": -0.33}, {"atoms": "Si5–C6", "group": "CH₃", "length_ang": 1.861, "bond_order": 0.85, "charge": -0.9}, {"atoms": "Si5–C7", "group": "CH₃", "length_ang": 1.865, "bond_order": 0.84, "charge": -0.9}, {"atoms": "Si5–O10", "group": "OH", "length_ang": 1.692, "bond_order": 0.7, "charge": -0.84, "hydrogen_bonds_accepted": 2}], "imaginary_modes_counted_as_real_per_cm": ["10i"]}], "barrier": {"at_25_C_kJ_per_mol": {"ωB97M-V": 119.2, "PBE0-D3(BJ)": 126.7, "r²SCAN-D4": 124.0, "LC-ωPBE-D3(BJ)": 124.6, "ωB97M-V in C-PCM": 131.2}, "range_over_the_methods_kJ_per_mol": 12.0, "that_range_as_percent_of_ωB97M-V's_barrier": 10, "by_ωB97M-V_it_runs": "from the separate reactants to saddle 1", "its_parts_by_ωB97M-V_kJ_per_mol": {"energy_in_a_vacuum": 72.3, "the_continuum": -19.9, "zero_point_energy": 10.3, "thermal_enthalpy": -0.6, "minus_T_times_entropy": 57.1}, "the_same_rise_by_the_structures'_B3LYP-D4_kJ_per_mol": 130.4}, "rates": [{"celsius": 25, "barrier_by_ωB97M-V_kJ_per_mol": 119.2, "log10_of_the_rate_per_second_with_1_mol_per_L_of_etchant": {"ωB97M-V": -8.1, "PBE0-D3(BJ)": -9.4, "r²SCAN-D4": -8.9, "LC-ωPBE-D3(BJ)": -9.0, "ωB97M-V in C-PCM": -10.2}, "log10_of_the_dilute_rate_constant_from_the_separate_reactants_by_ωB97M-V_L_per_mol_s": -8.1}, {"celsius": 80, "barrier_by_ωB97M-V_kJ_per_mol": 130.4, "log10_of_the_rate_per_second_with_1_mol_per_L_of_etchant": {"ωB97M-V": -6.4, "PBE0-D3(BJ)": -7.5, "r²SCAN-D4": -7.1, "LC-ωPBE-D3(BJ)": -7.2, "ωB97M-V in C-PCM": -8.2}}, {"celsius": 160, "barrier_by_ωB97M-V_kJ_per_mol": 146.6, "log10_of_the_rate_per_second_with_1_mol_per_L_of_etchant": {"ωB97M-V": -4.7, "PBE0-D3(BJ)": -5.6, "r²SCAN-D4": -5.3, "LC-ωPBE-D3(BJ)": -5.4, "ωB97M-V in C-PCM": -6.2}}], "net_reaction": {"about": "That bond's reaction with the neutral reagent, between separate molecules in the continuum with no explicit water, each at 1 mol/L but for water, which is pure. Against eight measured equilibria, ωB97M-V's net reactions are 28 kJ/mol (109%) too favourable for the four in which HF replaces a borate's OH, and 6 (47%) off on average for the rest.", "smiles": "CC(C)(C)[Si](C)(C)O[SiH3] + O >> CC(C)(C)[Si](C)(C)O + O[SiH3]", "free_energy_at_25_C_kJ_per_mol": {"ωB97M-V": 8.1, "PBE0-D3(BJ)": 9.0, "r²SCAN-D4": 7.3, "LC-ωPBE-D3(BJ)": 11.3, "CCSD(T)": 9.4, "ωB97M-V in C-PCM": 8.9}, "energy_without_thermal_terms_by_ωB97M-V_kJ_per_mol": 23.8}, "other_saddles_or_held_points": {"about": "These are the structures' own B3LYP-D4 energies, with no thermal terms, above the reactants' complex. None is on the paths above.", "list": [{"between": ["the reactants' complex", "an adduct"], "is_a_saddle": true, "energy_kJ_per_mol": 111.2, "changing_bonds_ang": ["Si–O 1.92", "Si–O 2.23", "O–H 1.07", "O–H 1.40"]}]}, "starts_in_the_search": 10046, "series": ["Si(CH₃)₂R–OSiH₃, in which what changes is the group R on the centre", "Si(C(CH₃)₃)(CH₃)₂–OSiH₃ with each etchant"], "structures_ang": {"the separate cluster": ["C 1.562 0.671 -1.296", "C 0.723 -0.469 -0.688", "C 1.554 -1.193 0.389", "C 0.338 -1.471 -1.793", "Si -0.854 0.246 0.084", "C -1.933 1.071 -1.192", "C -1.810 -1.057 1.018", "O -0.410 1.438 1.165", "Si 0.315 1.786 2.587", "H 1.009 1.217 -2.077", "H 1.873 1.401 -0.532", "H 2.480 0.265 -1.761", "H 1.006 -2.042 0.830", "H 2.486 -1.592 -0.051", "H 1.847 -0.519 1.211", "H -0.228 -0.988 -2.606", "H -0.276 -2.300 -1.402", "H 1.246 -1.915 -2.241", "H -2.323 0.333 -1.911", "H -1.379 1.838 -1.755", "H -2.795 1.558 -0.705", "H -2.095 -1.886 0.350", "H -1.218 -1.476 1.847", "H -2.733 -0.627 1.439", "H -0.334 2.983 3.178", "H 0.195 0.650 3.537", "H 1.756 2.078 2.376"], "the reactants' complex": ["C 0.900 2.811 1.519", "C 1.928 2.289 0.496", "C 2.251 3.402 -0.521", "C 3.215 1.879 1.237", "Si 1.220 0.799 -0.430", "C 2.485 0.010 -1.550", "C -0.330 1.233 -1.367", "O 0.778 -0.343 0.735", "Si 1.339 -1.804 1.266", "O -0.533 -2.457 -2.537", "O -3.168 -0.583 -0.043", "P -3.158 -2.156 -0.155", "O -1.659 -2.619 -0.225", "O -3.684 -2.757 1.193", "O -4.003 -2.580 -1.301", "O -1.619 0.296 1.884", "O -2.444 -1.903 3.291", "O -2.929 -2.375 -3.808", "H 0.669 2.055 2.287", "H -0.047 3.105 1.039", "H 1.299 3.700 2.039", "H 2.684 4.277 -0.003", "H 2.983 3.071 -1.276", "H 1.349 3.746 -1.052", "H 3.627 2.740 1.793", "H 3.996 1.530 0.542", "H 3.029 1.074 1.966", "H 2.826 0.735 -2.307", "H 2.060 -0.857 -2.081", "H 3.371 -0.332 -0.990", "H -0.096 1.919 -2.197", "H -1.074 1.721 -0.719", "H -0.789 0.327 -1.792", "H 0.406 -2.294 2.303", "H 1.421 -2.773 0.149", "H 2.691 -1.641 1.856", "H -0.014 -1.652 -2.688", "H -1.331 -2.373 -3.122", "H -2.590 -0.191 0.686", "H -1.184 -2.502 -1.123", "H -3.192 -2.463 2.041", "H -0.708 0.147 1.535", "H -1.659 1.227 2.151", "H -1.661 -2.445 3.480", "H -2.086 -1.058 2.926", "H -3.170 -1.515 -4.186", "H -3.400 -2.417 -2.940"], "saddle 1": ["C 0.824 -1.950 -1.491", "C -0.268 -1.928 -0.406", "C -1.555 -1.369 -1.051", "C -0.519 -3.392 0.027", "Si 0.159 -0.934 1.185", "C 1.046 -1.881 2.526", "C 0.027 0.924 1.330", "O 2.298 -0.424 0.421", "Si 3.797 -1.086 0.674", "O -3.290 0.648 1.248", "O 1.838 3.126 -3.099", "P 1.200 2.396 -1.803", "O 1.150 3.536 -0.691", "O 2.246 1.393 -1.406", "O -0.184 1.916 -2.130", "O -1.193 4.491 0.052", "O -1.564 -1.104 1.978", "O -2.496 2.254 -0.838", "H 1.057 -0.945 -1.867", "H 0.464 -2.553 -2.343", "H 1.757 -2.407 -1.134", "H -1.444 -0.313 -1.337", "H -2.431 -1.455 -0.394", "H -1.778 -1.940 -1.969", "H -1.330 -3.494 0.767", "H -0.816 -3.988 -0.853", "H 0.385 -3.854 0.452", "H 0.337 -2.464 3.132", "H 1.578 -1.187 3.196", "H 1.780 -2.588 2.109", "H 1.008 1.407 1.377", "H -0.525 1.346 0.482", "H -0.528 1.175 2.247", "H 4.244 -0.815 2.061", "H 3.745 -2.553 0.467", "H 4.751 -0.479 -0.286", "H -4.120 0.238 0.958", "H -2.981 1.186 0.474", "H 1.245 3.783 -3.501", "H 0.244 3.911 -0.464", "H 2.237 0.299 -0.288", "H -1.813 3.777 -0.238", "H -1.469 5.283 -0.435", "H -1.978 -1.981 2.040", "H -2.284 -0.431 1.676", "H -3.193 2.363 -1.503", "H -1.660 2.062 -1.350"], "the products' complex": ["C 0.057 1.889 1.323", "C -0.840 1.189 2.362", "C 0.045 0.552 3.450", "C -1.782 2.223 3.010", "Si -1.875 -0.148 1.502", "C -2.696 -1.294 2.717", "C -3.100 0.593 0.308", "O 2.998 1.027 -3.967", "Si 3.167 1.696 -5.473", "O -0.831 -1.143 0.618", "O 0.370 -0.548 -1.803", "P 1.312 -1.698 -2.338", "O 2.401 -1.965 -1.240", "O 0.380 -2.944 -2.467", "O 1.970 -1.391 -3.636", "O 1.365 1.800 -1.929", "O -1.075 -3.613 -0.460", "O 1.611 -2.189 1.209", "H 0.637 2.698 1.803", "H -0.529 2.342 0.506", "H 0.779 1.189 0.872", "H 0.681 1.322 3.923", "H -0.556 0.085 4.246", "H 0.714 -0.219 3.036", "H -2.464 1.757 3.741", "H -2.397 2.746 2.260", "H -1.194 2.988 3.549", "H -3.319 -2.035 2.190", "H -3.346 -0.732 3.408", "H -1.950 -1.837 3.319", "H -3.627 -0.204 -0.243", "H -2.601 1.245 -0.427", "H -3.854 1.196 0.839", "H 1.873 1.712 -6.201", "H 3.641 3.082 -5.263", "H 4.158 0.941 -6.281", "H 2.649 0.093 -3.886", "H -0.471 -0.795 -0.227", "H 0.773 0.401 -1.811", "H 2.093 -2.049 -0.269", "H -0.176 -3.230 -1.650", "H 1.861 2.029 -1.127", "H 2.040 1.675 -2.641", "H -1.088 -2.770 0.060", "H -0.632 -4.260 0.111", "H 2.120 -1.617 1.804", "H 0.707 -1.788 1.171"]}, "run_times": ["search by a learned potential (OrbMol-v2) plus a model of solvation (47 atoms): 1,203 s on 32 vCPUs (AMD EPYC).", "convergence of saddles, with the descents to their ends, by B3LYP-D4 in C-PCM water, in PySCF, 3 runs (47 atoms): 2,332 to 5,816 s each on 16 vCPUs (AMD EPYC).", "relaxation of the lowest candidates by B3LYP-D4 in C-PCM water, in PySCF, 2 runs (47 atoms): 1,207 to 1,720 s each on 16 vCPUs (AMD EPYC).", "vibrations by B3LYP-D4 in C-PCM water, in PySCF, 6 runs (47 atoms): 1,631 to 2,481 s each on 32 vCPUs (AMD EPYC, Intel Xeon).", "search by a learned potential (OrbMol-v2) plus a model of solvation, 3 runs (20 to 27 atoms): 37 to 636 s each on 16 vCPUs (AMD EPYC, Intel Xeon).", "relaxation of the lowest candidates by B3LYP-D4 in C-PCM water, in PySCF, 3 runs (20 to 27 atoms): 75 to 249 s each on 8 vCPUs (AMD EPYC).", "vibrations by B3LYP-D4 in C-PCM water, in PySCF, 3 runs (20 to 27 atoms): 343 to 743 s each on 16 vCPUs (AMD EPYC).", "search by a learned potential (OrbMol-v2) plus a model of solvation, 2 runs (3 to 6 atoms): 10 to 18 s each on 4 vCPUs (AMD EPYC).", "relaxation of the lowest candidates by B3LYP-D4 in C-PCM water, in PySCF, 2 runs (3 to 6 atoms): 17 s each on 4 vCPUs (AMD EPYC).", "vibrations by B3LYP-D4 in C-PCM water, in PySCF, 2 runs (3 to 6 atoms): 7 to 21 s each on 4 vCPUs (AMD EPYC).", "def2-TZVPD single points in PySCF, in four functionals in SMD water, and in ωB97M-V also in C-PCM and a vacuum, 3 runs (47 atoms): 1,206 to 1,761 s each on 16 vCPUs (AMD EPYC, Intel Xeon).", "def2-TZVPD single points in PySCF, in four functionals in SMD water, and in ωB97M-V also in C-PCM and a vacuum, 5 runs (3 to 27 atoms): 18 to 646 s each on 4 vCPUs (AMD EPYC, Intel Xeon)."]}